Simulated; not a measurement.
{"formula": "KSr2OsO5", "space_group": "Immm", "property": "Mössbauer parameters", "of": {"nucleus": "189Os"}, "method": {"name": "r²SCAN", "program": "dft", "known_error": "These runs use the DFT code's usual PAW data, as the ground state did."}, "notes": ["The parameters are for atoms at rest. Velocities are for the γ ray of 36.2 keV. The coupling is eQVzz, for the ground level's tabulated quadrupole moment Q of +860 mb (Stone, IAEA, INDC(NDS)-0833, 2021).", "The hyperfine field rests on the calculated magnetic order, leaves out its orbital and dipolar parts, which can be as large, and isn't given as a value. It has hardly been tested at this nucleus, and may be several times off.", "The isomer shift is against a source of ¹⁸⁹Ir, from the density at the nucleus by a straight line that is fitted to the measured shifts of 5 sites. So few sites, none of them in an alloy, make the known error itself unsure, and three of them are complex ions, which we calculated in salts of our own choice. We haven't compared this nucleus's calculated couplings with measured ones.", "Spin–orbit coupling is left out, which can move the gradients at and beside Os. In our tests it moved some heavy elements' by next to nothing, and Bi's in Bi₂Se₃ by over half.", "The gradients are those of the magnetic state, whose order, uneven filling of the orbitals or slight distortion can give a site a gradient or an asymmetry that the structure's symmetry forbids.", "The gradient at Os depends on how its open d shell is filled, which spin–orbit coupling, left out here, can change. In our tests on four salts of Fe with nearly degenerate d orbitals, the splittings were mostly 1.6 to 3 times too large.", "The remaining notes are on the crystal's structure and ground state.", "With spin–orbit coupling a gap in r²SCAN is usually too narrow, so it needn't be nearer the real one than the gap without.", "The magnetic orders were compared without spin–orbit coupling, which is strong on Os, and can change which is lowest.", "r²SCAN can choose the wrong magnetic order, or give one to a crystal that really has none."], "caution": "The crystal's structure or ground state is in some doubt; see the notes after the results.", "values": {"sites": {"Os": {"isomer_shift_mm_per_s": 0.01, "quadrupole_coupling_mm_per_s": 10.81, "Vzz_1e21_V_per_m2": 15.2, "asymmetry": 0.56, "Vzz_axis": "along a (towards a neighbouring O)", "contact_hyperfine_field_T": null}}}, "structure": {"cell": {"a": 3.871, "b": 6.14, "c": 11.485}, "sites": [["K", "2a", 0, 0, 0], ["Sr", "4j", 0.5, 0, 0.2779], ["Os", "2c", 0.5, 0.5, 0], ["O", "2d", 0.5, 0, 0.5], ["O", "8l", 0, 0.2184, 0.3724]], "relaxed_in": "r²SCAN", "starting_structure": "a calculated one from the Alexandria database"}, "ground_state": {"method": "r²SCAN", "program": "dft", "energy_above_hull_meV_per_atom": 0, "magnetic_order": "antiferromagnetic"}, "notes_on_the_results": {"notes": ["At Os the calculation gives a contact hyperfine field of size 87.5 T.", "By Löwdin's projections in the DFT code, Os's d orbitals hold 5.76 electrons, and dxy + dx²−y² − (dxz + dyz)/2 − dz² is +0.09, with z along the axis of Vzz. These counts move charge from anions to cations, so they compare only between sites with like neighbours, and to about 0.03 electron. A positive imbalance makes Vzz more positive, but uneven p orbitals, which aren't counted, often outweigh it.", "The remaining notes are on the crystal's structure and ground state.", "Without a U, the gap in r²SCAN of a compound with moments on an open d shell can be several times too narrow."]}, "run_times": {"this_property": ["r²SCAN single point with electric field gradients (18 atoms, 150 k-points, spin-polarised): 41 s on 4 vCPUs (Intel Xeon).", "r²SCAN single point (18 atoms, 150 k-points, spin-polarised): 16 s on 16 vCPUs (Intel Xeon).", "Together these used 7.0 vCPU-minutes."]}}